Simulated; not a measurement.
{"material": "amorphous Si₅₀La₂₁B₁₉Ge₁₀ oxide", "nominal_atomic_percent": {"B": 6.79, "Ge": 3.57, "La": 7.5, "O": 64.29, "Si": 17.86}, "how_its_cells_were_made": "The learned potential PET-MAD-S 1.6 cooled 6 melts of about 98 atoms (starting temperature 4100 to 4500 K) at 110 to 120 K/ps, with its pressure corrected to DFT's, to 45% of their starting temperature, and then to 300 K in a few ps. VASP, in r²SCAN+rVV10 without spin, then relaxed each glass's atoms and volume at 0 K. Springs kept the hot anions from pairing. So fast a quench leaves more disorder than a real glass has, and the composition may really crystallise or unmix.", "caution": "Some of these results are doubtful; see the notes after them.", "cells": 6, "density": {"method": "The volume that VASP's r²SCAN+rVV10 gave after the learned potential's quench.", "known_error": "It was 4% from the measured density (root mean square) in 45 oxide glasses and dense films.", "g_per_cm3": 3.48}, "thermal_conductivity": {"method": "Calculated by the harmonic theory of Allen and Feldman, in r²SCAN+rVV10 without spin, by our plane-wave PAW DFT code. That relaxed each cell's atoms again at its volume, to 0.003 eV/Å, and found its force constants by perturbation theory, at 500 eV and Γ. They were interpolated to 4×4×4 wavevectors, with the long-ranged forces of the Born charges. A mode's diffusivity sums its couplings to the others by the heat flux, and we gave that sum's delta function a Gaussian's standard deviation of 1.4 meV, which is four spacings of the lower half of the modes. The modes have Bose–Einstein statistics, and the structure is frozen at every temperature. Anharmonicity, the long free paths of sound waves, any electrons' heat and a film's interfaces are left out.", "known_error": "It usually reads low, and it failed its check on films. For about 55 bulk oxide glasses at room temperature, it gave a median 0.8 of the measured value, and 0.65 to 1.1 for eight in ten. About a quarter of those were measured as diffusivities, which we multiplied by our own heat capacities. For 19 oxide and nitride films the median was 0.8 too, but that range was 0.5 to 1.6, and it predicted the changes between one laboratory's films no better than assuming none. In–Zn and In–Ga–Zn oxides read 0.45 to 0.75, and no oxide of Hf or Zr could be checked. Other temperatures are nearly unchecked, and the cold values can be much lower still, as Si₃N₄'s was at 100 K.", "numerical_tests": "In tests on three to fourteen oxide cells each, other k-points, a higher cutoff or HSE06 moved the value at 300 K by under 2%. Twice the atoms moved Al₂O₃'s by 2%, and SiO₂'s by −1 ± 8%. VASP's force constants, with our own sum, agreed within 3% in two cells.", "cautions": ["Some of these results are doubtful; see the notes after them."], "at_300_k_w_per_m_k": 0.619, "its_standard_error_over_the_cells": 0.01, "by_cell_at_300_k_w_per_m_k": {"1": 0.572, "2": 0.656, "3": 0.652, "4": 0.618, "5": 0.6, "6": 0.614}, "thermal_diffusivity_at_300_k_mm2_per_s": 0.326, "by_temperature_w_per_m_k": {"100 K": 0.349, "150 K": 0.456, "200 K": 0.528, "250 K": 0.58, "300 K": 0.619, "400 K": 0.673, "500 K": 0.707, "600 K": 0.73}, "notes_on_the_results": {"cautions": ["In cells 2 and 6, some interpolated modes away from Γ are imaginary, and are left out."]}}, "minimum_thermal_conductivity": {"method": "Cahill and Pohl's formula, for comparison, with the speeds of sound from Voigt's averages of VASP's r²SCAN+rVV10 elastic constants. For those a learned potential proposed how the ions follow a strain.", "known_error": "For about 75 oxides and nitrides, the value at 300 K was a median 1.0 times the measured one, and 0.7 to 1.6 for eight in ten. Such cells' Young's moduli average about a fifth under the measured ones, so the speeds are probably a tenth low.", "longitudinal_and_transverse_speeds_km_per_s": [4.82, 2.7], "at_300_k_w_per_m_k": 0.9, "at_high_temperature_w_per_m_k": 0.99}, "thermodynamics": {"method": "Our harmonic sums over the same r²SCAN+rVV10 modes of our DFT code, at constant volume.", "known_error": "They weren't checked against measurements. They leave out anharmonicity, expansion, the glass transition and the configurational entropy.", "heat_capacity_j_per_g_k": {"100 K": 0.225, "150 K": 0.331, "200 K": 0.416, "250 K": 0.487, "300 K": 0.545, "400 K": 0.632, "500 K": 0.692, "600 K": 0.732}, "vibrational_entropy_at_300_k_j_per_k_and_mole_of_atoms": 16.7, "zero_point_energy_mev_per_atom": 95.8}, "vibrations": {"method": "Our sums over the same harmonic r²SCAN+rVV10 modes and Allen–Feldman diffusivities of our DFT code, with the cells pooled. A participation ratio is 1 where all atoms share a mode's energy equally.", "known_error": "They weren't checked against measurements. In four cells of various glasses, VASP's wavenumbers agreed within about 5 cm⁻¹ (root mean square). So small a cell describes the lowest band poorly, and overstates a localised mode's participation ratio.", "columns": ["per cent of the modes", "their mean diffusivity in mm²/s", "per cent of the conductivity at 300 K", "their mean participation ratio at Γ", "per cent of the infrared intensity at Γ, by the Born charges of every cell"], "by_wavenumber_per_cm": {"0 to 100": [8.8, 0.611, 25.9, 0.24, 0.5], "100 to 200": [14.9, 0.419, 29.0, 0.38, 3.1], "200 to 300": [12.5, 0.31, 16.7, 0.4, 3.7], "300 to 400": [11.5, 0.267, 11.8, 0.36, 5.5], "400 to 500": [10.7, 0.237, 8.5, 0.38, 7.6], "500 to 600": [5.9, 0.137, 2.3, 0.26, 3.8], "600 to 700": [6.1, 0.128, 1.8, 0.2, 3.9], "700 to 800": [5.1, 0.13, 1.2, 0.18, 5.0], "800 to 900": [4.2, 0.065, 0.4, 0.11, 6.3], "900 to 1000": [5.9, 0.109, 0.7, 0.13, 18.6], "1000 to 1100": [6.7, 0.208, 1.1, 0.18, 17.6], "1100 to 1200": [3.5, 0.156, 0.4, 0.1, 7.1], "1200 to 1300": [1.3, 0.094, 0.1, 0.05, 4.8], "1300 to 1400": [1.4, 0.114, 0.0, 0.04, 5.8], "1400 to 1500": [1.2, 0.114, 0.0, 0.04, 5.7], "1500 to 1600": [0.1, 0.068, 0.0, 0.02, 0.7], "2000 to 2100": [0.1, 0.012, 0.0, 0.02, 0.3]}}, "dielectric_response": {"method": "Perturbation theory in r²SCAN+rVV10 by our DFT code, on a shifted 2×2×2 mesh, with the ions' part from the harmonic modes at Γ. One soft mode can dominate that part in a cell, so these are medians over every cell.", "known_error": "These weren't themselves checked against measurements. In 356 oxide cells both constants were a median 2% above those of a method in VASP, whose static constant erred by about 25% against measured oxides. That one was 1.6 to 1.8 times too high for five of nine films with much La or Zr, and only 0.4 to 0.6 of the four highest measured constants, those of Nb₂O₅, SrTa₂O₆, LaLuO₃ and a bismuth borate.", "electronic_dielectric_constant": 2.74, "static_dielectric_constant": 7.79, "mean_born_charges_e": {"B": 2.29, "Ge": 3.34, "La": 3.93, "O": -1.8, "Si": 3.31}}, "notes_on_the_results": {"caution": ["In these cells, as last relaxed in r²SCAN+rVV10 by our DFT code, boron has only two neighbours within 2 Å at 1 of 40 sites. The learned potential's fast quench often leaves such atoms, which a real glass needn't have. In r²SCAN+rVV10, cells with them typically have a harmonic mode at 1,800 to 2,100 cm⁻¹, which cells without them lack."]}, "run_times": ["r²SCAN+rVV10 relaxation, perturbation theory with a field and Allen–Feldman sums in our DFT code, 6 runs (98 to 101 atoms): 419 to 516 s each on 16 vCPUs (AMD EPYC)."]}